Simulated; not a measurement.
{"formula": "MnIr4", "space_group": "I4/m", "property": "magnetic moments under pressure", "method": {"name": "r²SCAN, from cells of slightly less and more volume with the shape and atoms relaxed, at 0 K", "program": "dft", "known_error": "In our tests of r²SCAN on three strongly magnetic metals, the net moment's fall with pressure was within 12% of the measured one in two of them, but three times too small in YFe₂, and in 29 crystals whose d ln m/d ln V was 1 or more, another meta-GGA found no magnetic order in half, and typically differed by a factor of two in the rest."}, "notes": ["The values leave out spin–orbit coupling.", "The remaining notes are on the crystal's structure and ground state.", "A non-collinear magnetic order, of which none was calculated, may be lower.", "r²SCAN can give a metal moments that are too large, or that the real one lacks, and can choose the wrong order."], "structure": {"cell": {"a": 6.044, "c": 3.837}, "sites": [["Mn", "2a", 0, 0, 0], ["Ir", "8h", 0.1986, 0.3976, 0]], "relaxed_in": "r²SCAN", "starting_structure": "a calculated one, made by putting other elements into a structure from the Materials Project or the Crystallography Open Database and relaxing it with the learned potential PET-OMat"}, "values": {"log_moment_slope_with_log_volume": 1.01, "hydrostatic_bulk_modulus_GPa": 296}, "ground_state": {"method": "r²SCAN", "program": "dft", "energy_above_hull_meV_per_atom": 17, "magnetic_order": "antiferromagnetic"}, "notes_on_the_results": {"notes": ["With 2% less and more volume (steps of 0.02 in ln V), and the shape and atoms relaxed, in the same magnetic order, the pressure changes by +6.23 and −5.62 GPa, which is a bulk modulus of 296 GPa. Each 1% of volume changes a by 0.33% and c by 0.33%.", "The integral of the spin density's size, which is 0.87 μB per atom, changes by −2.10% when squeezed and by +1.94% when stretched, so d ln m/d ln V is 1.01."]}, "run_times": {"this_property": ["r²SCAN relaxation in a fixed cell, 5 runs (10 atoms, 576 k-points, spin-polarised): from 11 s (1 step) to 22 s (4 steps) on 16 vCPUs (AMD EPYC), summing to 87 s."]}}